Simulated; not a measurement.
{"formula": "Ba2SrIn2Bi4", "space_group": "C2/m", "property": "band gap", "method": {"name": "HSE06, without phonons or spin–orbit coupling, but for the values that name the coupling", "program": "dft", "known_error": "In our tests HSE06 closed several narrow gaps, of up to 0.3 eV, and an optical one of 0.75 eV. A zero can also be false where the real crystal has a lower symmetry."}, "structure": {"cell": {"a": 17.301, "b": 5.227, "c": 7.636, "beta": 110.44}, "sites": [["Ba", "4i", 0.1333, 0, 0.6023], ["Sr", "2a", 0, 0, 0], ["In", "4i", 0.3359, 0, 0.9975], ["Bi", "4i", 0.2102, 0, 0.209], ["Bi", "4i", 0.4952, 0, 0.7144]], "relaxed_in": "r²SCAN+rVV10", "starting_structure": "a calculated one from the Alexandria database"}, "values": {"band_gap_eV": 0.0, "band_gap_with_spin_orbit_eV": 0.0}, "ground_state": {"method": "r²SCAN+rVV10", "program": "dft", "energy_above_hull_meV_per_atom": 0, "band_gap_eV": 0.0, "band_gap_with_spin_orbit_eV": 0.0, "magnetic_order": "none"}, "notes_on_the_results": {"notes": ["When HSE06 is made self-consistent with spin–orbit coupling, there is still no gap.", "The remaining notes are on the crystal's structure and ground state.", "Spin–orbit coupling takes the ground state's density of states at the Fermi level from 0.20 to 0.24 per eV per atom."]}, "run_times": {"this_property": ["HSE06 single point with band energies (9 atoms, 48 k-points, bands at 9 k-points): 26 s on 16 vCPUs (AMD EPYC).", "r²SCAN+SOC single point with band energies (9 atoms, 100 k-points, with a search for the band edges over many further k-points): 24 s on 16 vCPUs (AMD EPYC).", "HSE06+SOC single point with band energies (9 atoms, 48 k-points, bands at 3 k-points): 2.9 min on 32 vCPUs (AMD EPYC).", "r²SCAN single point (9 atoms, 36 k-points): 9 s on 4 vCPUs (AMD EPYC).", "r²SCAN single point (9 atoms, 315 k-points): 13 s on 16 vCPUs (AMD EPYC).", "r²SCAN single point with band energies (9 atoms, 160 k-points, bands at 216 k-points): 24 s on 16 vCPUs (AMD EPYC).", "Together these used 1.9 vCPU-hours."]}}